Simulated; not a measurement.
{"formula": "Cs2Sn2Se2S", "space_group": "C2/m", "property": "spin–orbit splittings at the band edges", "method": {"name": "r²SCAN with spin–orbit coupling", "program": "dft", "known_error": "In our tests on 11 semiconductors with no atom heavier than tellurium, r²SCAN's split-off energies were typically 5% under the measured ones (in Carrier and Wei, arXiv:cond-mat/0403409), while its gaps are usually too narrow, and its spin splittings have had only one test against measurement (Sakano et al., arXiv:1205.3005)."}, "notes": ["The bands, and so the gap, were made self-consistent with spin–orbit coupling, with no atom moved.", "The crystal has an inversion, which with time reversal keeps every level twofold, so no band's spins are split.", "Coordinates of k are in the reciprocal axes of the conventional cell."], "caution": "The crystal's structure or ground state is in some doubt; see the notes after the results.", "structure": {"cell": {"a": 13.968, "b": 4.073, "c": 10.198, "beta": 124.18}, "sites": [["Cs", "4i", 0.457, 0, 0.686], ["Sn", "4i", 0.2153, 0, 0.1093], ["Se", "4i", 0.1978, 0, 0.6748], ["S", "2a", 0, 0, 0]], "relaxed_in": "r²SCAN+rVV10", "starting_structure": "a calculated one from the Alexandria database"}, "values": {"r²SCAN_gap_without_the_coupling_eV": 0.67, "r²SCAN_gap_with_the_coupling_eV": 0.66, "valence_top_at": "near k = (0, 0.1, 0)", "conduction_bottom_at": "zone-boundary point k = (0.5, 0.5, −0.5)", "valence_spin_splitting_meV": 0, "valence_spin_splitting_coefficient_α_eV_Å": 0, "conduction_spin_splitting_meV": 0, "conduction_spin_splitting_coefficient_α_eV_Å": 0}, "ground_state": {"method": "r²SCAN+rVV10", "program": "dft", "energy_above_hull_meV_per_atom": 38, "magnetic_order": "none"}, "notes_on_the_results": {"notes": ["Without the coupling, neither edge is a threefold level that lies clear of the other bands, so no split-off energy is given.", "The remaining notes are on the crystal's structure and ground state.", "At its size, the gap in r²SCAN+rVV10 is typically 20 to 40% too narrow, by our tests, and can be under half the real one."]}, "run_times": {"this_property": ["r²SCAN single point, 2 runs (7 atoms): 10 s (48 k-points) and 15 s (180 k-points) on 4 vCPUs.", "r²SCAN single point with band energies (7 atoms, 108 k-points, bands at 180 k-points): 9 s on 16 vCPUs (Intel Xeon).", "r²SCAN single point with band energies, 2 runs (7 atoms, 108 k-points): 14 s (bands at 35 k-points) and 20 s (bands at 15 k-points) on 4 vCPUs (Intel Xeon).", "r²SCAN+SOC single point with band energies (7 atoms, 81 k-points, with a search for the band edges over many further k-points): 19 s on 16 vCPUs (Intel Xeon).", "Together these used 11 vCPU-minutes."]}}